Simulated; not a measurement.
{"formula": "Ga2GeO4", "space_group": "Ama2", "property": "large polarons", "method": {"name": "r²SCAN, by Fröhlich's model and Feynman's solution of it, from the band masses, the Born charges and the vibrations at Γ", "program": "dft", "known_error": "In our tests on six simple semiconductors and halides, the electrons' coupling lay within 20% of the value that follows from measurements in five (listed by Devreese, arXiv:cond-mat/0004497) and was half of it in CuCl (whose measured phonon we took from memory), and holes, edges of d or f bands and compounds of Pb, Bi or Po weren't tested."}, "notes": ["Masses are in electron masses, at the polar phonons' energy from each band edge, and α is the Fröhlich coupling. The model leaves out short-range forces, which can trap a carrier whatever its α.", "Here k is in the reciprocal vectors of the cell that is given.", "The remaining notes are on the crystal's structure and ground state.", "The gap in r²SCAN is typically 20 to 30% too narrow, by our tests."], "structure": {"cell": {"a": 8.284, "b": 9.78, "c": 5.077}, "sites": [["Ga", "8c", 0.0505, 0.1667, 0], ["Ge", "4b", 0.25, 0.0807, 0.4879], ["O", "4a", 0, 0, 0.1148], ["O", "4b", 0.25, 0.1902, 0.1768], ["O", "8c", 0.0786, 0.1971, 0.6438]], "relaxed_in": "r²SCAN", "starting_structure": "a guess, made by putting other elements into another crystal's structure, and relaxing or resizing it with learned potentials"}, "values": {"electron_frohlich_coupling": 2.84, "electron_polaron_binding_meV": 169, "electron_polaron_mass_m_e": 2.2, "hole_frohlich_coupling": null, "hole_polaron_binding_meV": null, "hole_polaron_mass_m_e": null, "mean_longitudinal_polar_phonon_meV": 57}, "ground_state": {"method": "r²SCAN", "program": "dft", "energy_above_hull_meV_per_atom": 124, "magnetic_order": "none"}, "notes_on_the_results": {"notes": ["ε∞ is 3.55 and ε₀ is 9.14, and 1/ε∞ − 1/ε₀, as a mean over directions, is 0.169. The longitudinal polar modes that screen most lie between 19 and 90 meV. One mean stands for them only roughly.", "Electrons, at a point near k = (0, 0.58, 0): the conductivity mass is 1.2, and α uses ⟨√m⟩² = 1.1. Summed over the polar modes, α is 2.84, and with a mean phonon of 57 meV the length √(ħ/2mω) is 7.7 Å. The polaron is bound by 169 meV, and its mass is 2.2. Another valley at Γ, 0.06 eV further from the gap, is left out.", "Holes, at the zone-boundary point k = (0, 0.5, 0.5): the conductivity mass is 2.8, and α uses ⟨√m⟩² = 2.7. Summed over the polar modes, α is 4.57, and with a mean phonon of 57 meV the length √(ħ/2mω) is 5.0 Å. The polaron is bound by 277 meV, and its mass is 11. With the band's anisotropy, the coupling adds to the polaron's mass, to first order, as α = 5.50 would in a round band. By direction and band, the masses run from about 1.0 to 7.2 or more, so one mass stands for them only roughly. The polaron's mass is unsure, since at so strong a coupling it rises steeply with any error in α, and the carrier may trap itself. None of these numbers for the holes counts as a value, since in r²SCAN another valley at Γ, or a flat stretch of the band, lies within 0.05 eV of their edge, and the model leaves that out.", "Each band within 0.12 eV of an edge is calculated out to 0.4 Å⁻¹ from it, and interpolated smoothly between the calculated directions. The conductivity mass is from the carriers' mean squared speed in those bands, by Boltzmann's weights. Their kT is set to two fifths of the phonons' energy, so that a parabolic band's current would be carried at that energy.", "For the coupling and the range of masses, a band is taken as a parabola in each direction, which understates α and the polaron's mass where it flattens further out. Where it doesn't reach the phonons' energy, the parabola is fitted where it comes nearest to that, and is rough. In the coupling, a split-off band counts by its Boltzmann factor at 300 K, or is left out if it's over 0.04 eV away and flat in some direction. A polaron's mass is the conductivity mass times the factor that Feynman's whole solution gives for the ellipsoid that best fits its band."]}, "run_times": {"this_property": ["r²SCAN DFPT Γ-point phonons, permittivity and Born charges with their ground state (14 atoms, 48 k-points, further k-points of its own for the field's response): 24 s on 16 vCPUs (AMD EPYC).", "r²SCAN single point with band energies, 2 runs (14 atoms, 48 k-points): 14 s (bands at 105 k-points) and 16 s (bands at 99 k-points) on 16 vCPUs (AMD EPYC).", "r²SCAN single point with band energies, 3 runs (14 atoms, 48 k-points): from 9 s (bands at 1 k-point) to 13 s (bands at 12 k-points) on 4 vCPUs (AMD EPYC), summing to 33 s.", "Together these used 17 vCPU-minutes."]}}